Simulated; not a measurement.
{"formula": "C12H20N2O2", "space_group": "C2/c", "property": "effective masses", "method": {"name": "r²SCAN+rVV10 without spin–orbit coupling or phonons, as the bare bands' conductivity masses, averaged over each edge's carriers at 300 K", "program": "The DFT code and BoltzTraP2 26.3.1"}, "notes": ["A carrier's mass is the harmonic mean over directions.", "The distance to the next band is the least at one k-point, among the states within 0.1 eV of the edge.", "A density-of-states mass is that of one band with both spins which would hold as many carriers.", "The moments are held in their order, which a real crystal may have lost at 300 K. Another order, even of nearly the same energy, can halve or double a heavy mass.", "Values are capped at 50 mₑ. A heavier mass is only rough, and the interpolation's noise can make it far too light.", "Coordinates of k are in the reciprocal axes of the conventional cell.", "The remaining notes are on the crystal's structure and ground state.", "r²SCAN+rVV10 can choose the wrong magnetic order, or give one to a crystal that really has none."], "caution": "Some of these results are doubtful; see the notes after them.", "values": {"electron_mass_mₑ": 18, "electron_masses_by_direction_mₑ": {"at 2° from the normal to the bc plane": 11, "at 2° from c": 19, "along b": 44}, "electron_density_of_states_mass_mₑ": 8.0, "effective_density_of_conduction_states_at_300_K_per_cm3": 5.7e+20, "conduction_bottom_at": "near k = (0.49, 0, −0.31)", "distance_to_the_next_conduction_band_of_its_spin_eV": 0.0, "distance_to_the_conduction_bottom_of_the_other_spin_eV": 2.49, "hole_mass_mₑ": 33, "hole_masses_by_direction_mₑ": {"at 5° from c": 15, "along b": "over 50", "at 5° from the normal to the bc plane": "over 50"}, "hole_density_of_states_mass_mₑ": 13, "effective_density_of_valence_states_at_300_K_per_cm3": 1.2e+21, "valence_top_at": "near k = (0.3, 0, 0.2)", "distance_to_the_next_valence_band_of_its_spin_eV": 0.0, "distance_to_the_valence_top_of_the_other_spin_eV": 1.24}, "structure": {"cell": {"a": 8.002, "b": 14.265, "c": 10.195, "beta": 105.04}, "sites": [["C", "4e", 0, -0.0008, 0.25], ["C", "4e", 0, 0.2464, 0.25], ["C", "8f", 0.0149, 0.1858, 0.1298], ["C", "8f", 0.0207, 0.2452, 0.0079], ["C", "8f", 0.1628, 0.0606, 0.294], ["C", "8f", 0.1753, 0.1233, 0.1753], ["C", "8f", 0.1753, 0.498, 0.6577], ["H", "8f", 0.0122, 0.0452, 0.6654], ["H", "8f", 0.038, 0.2019, 0.9243], ["H", "8f", 0.0981, 0.2857, 0.5267], ["H", "8f", 0.0612, 0.4537, 0.6226], ["H", "8f", 0.1141, 0.2916, 0.2807], ["H", "8f", 0.1292, 0.2939, 0.0377], ["H", "8f", 0.1594, 0.4595, 0.2426], ["H", "8f", 0.1869, 0.0779, 0.0916], ["H", "8f", 0.1843, 0.4562, 0.0744], ["H", "8f", 0.209, 0.3325, 0.7952], ["O", "8f", 0.1895, 0.0923, 0.5281], ["N", "8f", 0.1384, 0.1221, 0.406]], "relaxed_in": "r²SCAN+rVV10", "starting_structure": "a measured one from the Crystallography Open Database"}, "ground_state": {"method": "r²SCAN+rVV10", "program": "dft", "energy_above_hull_meV_per_atom": 217, "magnetic_order": "ferromagnetic", "kind_of_order_is_decided_in_this_method": false}, "notes_on_the_results": {"notes": ["Holes, whose edge lies at a point near k = (0.3, 0, 0.2): 15.4 mₑ at 5° from c, 65 along b and 100 at 5° from the normal to the bc plane, with a harmonic mean of 33.4. Their density-of-states mass, that of one band with both spins which would hold as many carriers as all their valleys do, is 13.4 mₑ. At the edge's own wavevector, the next band of its spin lies 0.07 eV lower. Among the states within 0.1 eV of the edge, that vertical distance falls to zero. The other spin's edge lies about 1.24 eV lower.", "The gap of these bands, 1.92 eV, is well under HSE06's, 3.33, so their edges may be other states than the real ones, or have other shapes.", "The remaining notes are on the crystal's structure and ground state.", "Its volume ends 7% smaller than in the measured structure from which it began. The calculation leaves out thermal and zero-point expansion.", "The magnetic order is undecided, since the lowest states are too close to rank with confidence.", "Where a spin is spread over several atoms, as here, the gap in r²SCAN+rVV10 was typically about half of HSE06's in our tests."], "on_the_method": {"known_error": "We have no test on magnets or on crystals of molecules or on bands as narrow as its electrons' and holes', whose masses depend strongly on the functional, and whose real carriers often hop as small polarons."}}, "run_times": {"this_property": ["r²SCAN+rVV10 single point with band energies, 6 runs (72 atoms, 80 k-points, spin-polarised): from 40 s (bands at 2 k-points) to 2.9 min (bands at 320 k-points) on 16 vCPUs (Intel Xeon), summing to 11 min.", "BoltzTraP2, band interpolation and Boltzmann transport (72 atoms, 8 bands, 238 irreducible k-points): 5 s on 4 vCPUs (Intel Xeon).", "Together these used 2.8 vCPU-hours."]}}